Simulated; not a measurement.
{"formula": "SrCa5", "space_group": "P4/mmm", "property": "electric field gradients and quadrupole couplings", "method": {"name": "r²SCAN", "program": "dft", "known_error": "In our tests on 74 crystals, 83 quadrupole couplings of various elements lay typically 10% from the measured ones, and within 25% four times in five, though small ones can be far off."}, "notes": ["The gradients are for atoms at rest. Vzz is the tensor's principal value of largest size. A coupling is the size of eQVzz/h, for the isotope's tabulated quadrupole moment Q (Stone, IAEA, INDC(NDS)-0833, 2021). A site's number counts its element's sites in the structure's order."], "caution": "Some of these results are doubtful; see the notes after them.", "values": {"sites": {"Sr": {"Vzz_1e21_V_per_m2": -1.32, "asymmetry": 0.0, "isotope": "87Sr", "quadrupole_coupling_size_MHz": 9.7, "highest_NQR_line_MHz": 1.62}, "Ca1": {"Vzz_1e21_V_per_m2": 0.05, "asymmetry": 0.0, "Vzz_axis": "along c", "isotope": "43Ca", "quadrupole_coupling_size_MHz": 0.045, "highest_NQR_line_MHz": 0.01}, "Ca2": {"Vzz_1e21_V_per_m2": 0.06, "asymmetry": 0.0, "Vzz_axis": "along c", "isotope": "43Ca", "quadrupole_coupling_size_MHz": 0.056, "highest_NQR_line_MHz": 0.012}, "Ca3": {"Vzz_1e21_V_per_m2": -0.04, "asymmetry": 0.0, "Vzz_axis": "along c", "isotope": "43Ca", "quadrupole_coupling_size_MHz": 0.042, "highest_NQR_line_MHz": 0.009}}}, "structure": {"cell": {"a": 3.993, "c": 17.039}, "sites": [["Sr", "1a", 0, 0, 0], ["Ca", "1d", 0.5, 0.5, 0.5], ["Ca", "2g", 0, 0, 0.3395], ["Ca", "2h", 0.5, 0.5, 0.1782]], "relaxed_in": "r²SCAN", "starting_structure": "a calculated one from the Alexandria database"}, "ground_state": {"method": "r²SCAN", "program": "dft", "energy_above_hull_meV_per_atom": 13, "magnetic_order": "none"}, "notes_on_the_results": {"notes": ["At Ca1, a coarser mesh of k-points changes the gradient by 68%.", "At Ca3, a coarser mesh of k-points changes the gradient by 28%.", "At Sr, a coarser mesh of k-points may change the gradient by up to a quarter, or by 0.04 × 10²¹ V/m² where it is small.", "The remaining notes are on the crystal's structure and ground state.", "The crystal's relaxation moved far from the starting structure."]}, "run_times": {"this_property": ["r²SCAN single point with electric field gradients (6 atoms, 1,452 k-points): 9 s on 16 vCPUs (Intel Xeon).", "r²SCAN single point with electric field gradients (6 atoms, 676 k-points): 16 s on 4 vCPUs (Intel Xeon).", "Together these used 3.5 vCPU-minutes."]}}